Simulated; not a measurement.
{"formula": "Ca4Rh3", "space_group": "C2/c", "property": "Bader charges", "method": {"name": "r²SCAN, with Bader's analysis of the density", "program": "our DFT code", "known_error": "In our tests on over 100 crystals, our DFT code's and VASP's mean charges of an element differed by 0.01 e in the median, and by about 0.3 e at most, in perchlorates, where our DFT code's match a calculation with all the electrons."}, "notes": ["Sites are numbered by element in the order of the structure's list, and are given only where an element's atoms differ by 0.05 e or more.", "A Bader charge is not an oxidation state: in a salt it's usually smaller, and in an alloy it also counts how the atoms share the space.", "Our own script averages the atoms' charges, and gives any maximum of the density on a bond between two like atoms of a non-metal or metalloid to those atoms.", "Electrons between the atoms, as in an electride, count as an atom's unless the density has a maximum there."], "values": {"mean_charges_e": {"Ca": 1.26, "Rh": -1.68}, "charges_of_unlike_sites_e": {"Ca1": 1.29, "Ca2": 1.24, "Rh1": -1.65, "Rh2": -1.7}, "mean_basin_volumes_Å3": {"Ca": 16.2, "Rh": 35.5}}, "structure": {"cell": {"a": 9.163, "b": 6.955, "c": 11.012, "beta": 102.54}, "sites": [["Ca", "8f", 0.0429, 0.2416, 0.4817], ["Ca", "8f", 0.2089, 0.4225, 0.7849], ["Rh", "4e", 0, 0.9389, 0.25], ["Rh", "8f", 0.2193, 0.0929, 0.9365]], "relaxed_in": "r²SCAN", "starting_structure": "a calculated one from the Open Quantum Materials Database"}, "ground_state": {"method": "r²SCAN", "program": "our DFT code", "energy_above_hull_meV_per_atom": 20, "magnetic_order": "none"}, "run_times": {"this_property": ["Our DFT code, r²SCAN single point with Bader charges (14 atoms, 288 k-points): 23 s on 16 vCPUs (AMD EPYC)."]}}